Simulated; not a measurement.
{"formula": "PdSi", "space_group": "Pnma", "property": "dilute substitutional solute", "of": {"solute": "B", "on_the_site_of": "Si"}, "method": {"name": "r²SCAN supercell, relaxed in a fixed cell and corrected for its strain", "program": "dft", "known_error": "In pure non-magnetic metals, plain r²SCAN missed 22 measured heats of solution by 0.13 eV on average and up to 0.5, 32 changes of volume by 0.6 Å³ and up to 3.8, with transition metals' the worst, and 18 bindings with a vacancy by 0.07 eV and up to 0.2, and all three heats at saturation were 0.3 to 0.7 eV too high; no compound was checked."}, "notes": ["One atom of B took the place of one of Si in a supercell of 64 atoms that repeats every 10.8 Å, and the atoms were relaxed in the fixed cell."], "values": {"replaces": "Si", "heat_of_solution_from_its_element_eV": 1.63, "chemical_potential_of_the_replaced_atom_for_that_heat_from_its_element_eV": 0.0, "heat_of_solution_at_saturation_eV": 1.69, "change_of_volume_Å3_per_solute_atom": -7.1}, "structure": {"cell": {"a": 5.582, "b": 3.451, "c": 6.132}, "sites": [["Pd", "4c", 0.0029, 0.25, 0.1912], ["Si", "4c", 0.1761, 0.25, 0.5723]], "relaxed_in": "r²SCAN", "starting_structure": "a measured one from the Crystallography Open Database"}, "ground_state": {"method": "r²SCAN", "program": "dft", "energy_above_hull_meV_per_atom": 2, "magnetic_order": "none"}, "notes_on_the_results": {"notes": ["Its heat of solution on Si is 1.63 eV, counted from α-rhombohedral B (space group R-3m). That is for the growth of the host that favours the solute most, with a chemical potential, counted from the element at 0 K, of 0.00 eV for Si, in equilibrium with elemental Si. At saturation the heat on Si is 1.69 eV, with chemical potentials, counted from the elements at 0 K, of −0.06 eV for B and 0.00 eV for Si, in equilibrium with elemental Si and solid SiB₃ from the Materials Project. The higher the heat at saturation, the less dissolves there. The other elements' sites weren't calculated, and may be cheaper.", "Relaxing moves the nearest atoms: 6 Pd by 0.01 to 0.21 Å inwards; 2 Si by 0.04 Å inwards. The B ends 0.07 Å off the site, and as nearest neighbours has 6 Pd at 2.24 to 2.54 Å and 2 Si at 2.75 Å. By the cell's stress and the host's bulk modulus, each atom of B would shrink the crystal by 7.1 Å³, or 48% of a mean atom's volume. For the fixed cell's strain, 0.02 eV has been taken off its energy there. This state has no moments, and no run started with one on the solute.", "No site between the atoms was calculated, and B usually prefers one in a metal. The cell was relaxed again after the B had been pushed 0.3 Å off its place, so that no symmetry could hold it. That gained no more than 0.02 eV. A lower form may still have been missed. Zero-point motion and the entropy of vibrations are left out."]}, "run_times": {"this_property": ["Choice of a supercell: 3 s on 16 vCPUs (AMD EPYC).", "r²SCAN single point (8 atoms, 1,536 k-points): 10 s on 16 vCPUs (AMD EPYC).", "r²SCAN single point, 4 runs: from 9 s (8 atoms, 1,536 k-points) to 3.0 min (64 atoms, 192 k-points) on 16 vCPUs (AMD EPYC), summing to 4.3 min.", "r²SCAN relaxation in a fixed cell, 3 runs (64 atoms, 16 k-points): from 27 s (4 steps) to 62 s (6 steps) on 16 vCPUs (AMD EPYC), summing to 2.4 min.", "Together these used 1.8 vCPU-hours.", "Its runs, timed or not, include those on the perfect crystal, but not any shared ones behind its elements' energies and its competing phases."]}}